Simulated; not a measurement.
{"formula": "Li7Cu2N3", "space_group": "R-3m", "property": "band gap", "method": {"name": "HSE06, without phonons or spin–orbit coupling, but for the values that name the coupling", "program": "dft", "known_error": "In our tests on 80 compounds of Cu or Ag, HSE06 missed the measured gap by 0.35 eV on average, and was usually too narrow."}, "notes": ["Coordinates of k are in the reciprocal axes of the conventional cell."], "values": {"band_gap_eV": 1.08, "gap_type": "indirect", "valence_top_at": "zone-boundary point k = (0, 0, 1.5)", "conduction_bottom_at": "zone-boundary point k = (0.5, 0, 0.5)", "least_direct_gap_eV": 1.69, "least_direct_gap_at": "zone-boundary point k = (0.5, 0, 0.5)", "band_gap_with_spin_orbit_eV": 1.05}, "structure": {"cell": {"a": 6.331, "c": 11.074}, "sites": [["Li", "3a", 0, 0, 0], ["Li", "18g", 0.334, 0, 0.5], ["Cu", "6c", 0, 0, 0.3335], ["N", "3b", 0, 0, 0.5], ["N", "6c", 0, 0, 0.1676]], "relaxed_in": "r²SCAN", "starting_structure": "a calculated one from the Materials Project"}, "ground_state": {"method": "r²SCAN", "program": "dft", "energy_above_hull_meV_per_atom": 11, "band_gap_eV": 0.32, "magnetic_order": "none"}, "notes_on_the_results": {"notes": ["The gap with spin–orbit coupling is HSE06's, less the 0.03 eV that the coupling takes from the gap in r²SCAN on this structure."]}, "run_times": {"this_property": ["HSE06 single point with band energies (12 atoms, 175 k-points, bands at 3 k-points): 18 s on 16 vCPUs (AMD EPYC).", "r²SCAN+SOC single point with band energies (12 atoms, 175 k-points, with a search for the band edges over many further k-points): 10 s on 16 vCPUs (Intel Xeon).", "Together these used 7.5 vCPU-minutes.", "Of these, the runs added for a study of the band edges with spin–orbit coupling (methods run: r²SCAN+SOC) used 2.7 vCPU-minutes.", "A calculation may also rest on runs that weren't added for it."]}}